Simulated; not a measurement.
{"formula": "FeNi12Sn3", "space_group": "P4/mmm", "property": "Mössbauer parameters", "of": {"nucleus": "119Sn"}, "method": {"name": "r²SCAN", "program": "dft", "known_error": "In our tests its isomer shifts missed 27 measured ones by 0.12 mm/s on average, and its splittings were typically a quarter off, and too large for tin(II)."}, "notes": ["The parameters are for atoms at rest. Velocities are for the γ ray of 23.87 keV. The splitting has the sign of eQVzz, for the excited level's tabulated quadrupole moment Q of −132 mb (Stone, IAEA, INDC(NDS)-0833, 2021). A site's number counts its element's sites in the structure's order.", "The hyperfine field rests on the calculated magnetic order, leaves out its orbital and dipolar parts, and isn't given as a value. At Sb in Pd₂MnSb it was 15% too large (Phys. Rev. C 13, OSTI 7362589).", "The isomer shift is against CaSnO₃ or SnO₂, from the density at the nucleus by a straight line that is fitted to the measured shifts of 27 sites. How well it ranks similar crystals hasn't been tested.", "Spin–orbit coupling is left out, which can move the gradients at and beside Sn. In our tests it moved some heavy elements' by next to nothing, and Bi's in Bi₂Se₃ by over half.", "The gradients are those of the magnetic state, whose order, uneven filling of the orbitals or slight distortion can give a site a gradient or an asymmetry that the structure's symmetry forbids.", "The remaining notes are on the crystal's structure and ground state.", "r²SCAN puts the magnetic metals Cr, Fe and Co too low in energy beside many of their compounds, so one that has been made can seem unstable, most of all where that element is among its competing phases.", "r²SCAN can give a metal moments that are too large, or that the real one lacks, and can choose the wrong order."], "caution": "The crystal's structure or ground state is in some doubt; see the notes after the results.", "values": {"sites": {"Sn1": {"isomer_shift_mm_per_s": 1.4, "quadrupole_splitting_mm_per_s": -0.01, "Vzz_1e21_V_per_m2": 0.171, "asymmetry": 0, "Vzz_axis": "along c", "contact_hyperfine_field_T": null}, "Sn2": {"isomer_shift_mm_per_s": 1.39, "quadrupole_splitting_mm_per_s": -0.11, "Vzz_1e21_V_per_m2": 1.36, "asymmetry": 0, "Vzz_axis": "along c", "contact_hyperfine_field_T": null}}, "mean_isomer_shift_mm_per_s": 1.39}, "structure": {"cell": {"a": 3.659, "c": 14.51}, "sites": [["Fe", "1a", 0, 0, 0], ["Ni", "1c", 0.5, 0.5, 0], ["Ni", "1d", 0.5, 0.5, 0.5], ["Ni", "2h", 0.5, 0.5, 0.2442], ["Ni", "4i", 0, 0.5, 0.1133], ["Ni", "4i", 0, 0.5, 0.3717], ["Sn", "1b", 0, 0, 0.5], ["Sn", "2g", 0, 0, 0.2435]], "relaxed_in": "r²SCAN", "starting_structure": "a calculated one from the Alexandria database"}, "ground_state": {"method": "r²SCAN", "program": "dft", "energy_above_hull_meV_per_atom": 17, "magnetic_order": "ferromagnetic", "kind_of_order_is_decided_in_this_method": false}, "notes_on_the_results": {"notes": ["At Sn1 the calculation gives a contact hyperfine field of −4.0 T, counted as positive along the crystal's net spin moment.", "At Sn2 the calculation gives a contact hyperfine field of +6.2 T, counted as positive along the crystal's net spin moment.", "By Löwdin's projections, Sn1's valence shell holds 1.47 s and 3.03 p electrons, of which the p orbital along the axis of Vzz holds 1.02 electrons, and the two across it 1.01 each on average; Sn2's valence shell holds 1.47 s and 3.09 p electrons, of which the p orbital along the axis of Vzz holds 1.04 electrons, and the two across it 1.03 each on average. These counts move charge from anions to cations, so they compare only between sites with like neighbours, and to about 0.03 electron. In our tests an imbalance of under 0.2 electron followed the gradient poorly. In a few test crystals an s electron was worth about +3.6 mm/s of shift, and a p electron −0.4.", "The remaining notes are on the crystal's structure and ground state.", "The magnetic order is undecided, since the lowest states are too close to rank with confidence."]}, "run_times": {"this_property": ["r²SCAN single point with electric field gradients, 2 runs (16 atoms, spin-polarised): 81 s (484 k-points) and 3.3 min (972 k-points) on 16 vCPUs (Intel Xeon).", "r²SCAN single point (16 atoms, 1,296 k-points, spin-polarised): 3.2 min on 16 vCPUs (Intel Xeon).", "Together these used 2.1 vCPU-hours."]}}